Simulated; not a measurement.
{"formula": "SrB12H12", "space_group": "P31c", "property": "electric field gradients and quadrupole couplings", "method": {"name": "r²SCAN", "program": "dft", "known_error": "In our tests on 74 crystals, 83 quadrupole couplings of various elements lay typically 10% from the measured ones, and within 25% four times in five, though small ones can be far off."}, "notes": ["The gradients are for atoms at rest. Vzz is the tensor's principal value of largest size. A coupling is the size of eQVzz/h, for the isotope's tabulated quadrupole moment Q (Stone, IAEA, INDC(NDS)-0833, 2021). A site's number counts its element's sites in the structure's order.", "Our tests had no ²H.", "The remaining notes are on the crystal's structure and ground state.", "The gap in r²SCAN is typically 20 to 30% too narrow, by our tests."], "values": {"sites": {"Sr": {"Vzz_1e21_V_per_m2": -2.08, "asymmetry": 0.0, "isotope": "87Sr", "quadrupole_coupling_size_MHz": 15.4, "highest_NQR_line_MHz": 2.56}, "B1": {"Vzz_1e21_V_per_m2": -0.67, "asymmetry": 0.17, "Vzz_axis": "towards a neighbouring H", "isotope": "11B", "quadrupole_coupling_size_MHz": 0.66, "highest_NQR_line_MHz": 0.331}, "B2": {"Vzz_1e21_V_per_m2": -0.94, "asymmetry": 0.16, "Vzz_axis": "towards a neighbouring H", "isotope": "11B", "quadrupole_coupling_size_MHz": 0.92, "highest_NQR_line_MHz": 0.462}, "B3": {"Vzz_1e21_V_per_m2": -0.72, "asymmetry": 0.19, "Vzz_axis": "towards a neighbouring H", "isotope": "11B", "quadrupole_coupling_size_MHz": 0.702, "highest_NQR_line_MHz": 0.353}, "B4": {"Vzz_1e21_V_per_m2": -0.71, "asymmetry": 0.07, "Vzz_axis": "towards a neighbouring H", "isotope": "11B", "quadrupole_coupling_size_MHz": 0.7, "highest_NQR_line_MHz": 0.35}, "H1": {"Vzz_1e21_V_per_m2": 1.96, "asymmetry": 0.04, "isotope": "2H", "quadrupole_coupling_size_MHz": 0.136, "highest_NQR_line_MHz": 0.103}, "H2": {"Vzz_1e21_V_per_m2": 1.95, "asymmetry": 0.09, "isotope": "2H", "quadrupole_coupling_size_MHz": 0.135, "highest_NQR_line_MHz": 0.104}, "H3": {"Vzz_1e21_V_per_m2": 1.94, "asymmetry": 0.09, "isotope": "2H", "quadrupole_coupling_size_MHz": 0.134, "highest_NQR_line_MHz": 0.104}, "H4": {"Vzz_1e21_V_per_m2": 1.94, "asymmetry": 0.08, "isotope": "2H", "quadrupole_coupling_size_MHz": 0.134, "highest_NQR_line_MHz": 0.103}}}, "structure": {"cell": {"a": 7.039, "c": 11.436}, "sites": [["Sr", "2b", "1/3", "2/3", -0.0002], ["B", "6c", 0.0724, 0.4723, 0.3441], ["B", "6c", 0.137, 0.7327, 0.4003], ["B", "6c", 0.1721, 0.5451, 0.4888], ["B", "6c", 0.2128, 0.7084, 0.2552], ["H", "6c", 0.0005, 0.7801, 0.9217], ["H", "6c", 0.0614, 0.4585, 0.573], ["H", "6c", 0.1119, 0.4466, 0.8207], ["H", "6c", 0.1266, 0.7392, 0.1727]], "relaxed_in": "r²SCAN", "starting_structure": "a calculated one from the Materials Project"}, "ground_state": {"method": "r²SCAN", "program": "dft", "energy_above_hull_meV_per_atom": 0, "magnetic_order": "none"}, "notes_on_the_results": {"notes": ["By Löwdin's projections, B2's p orbital along the axis of Vzz holds 0.96 electrons, and the two across it 0.73 each on average; B3's p orbital along the axis of Vzz holds 0.94 electrons, and the two across it 0.75 each on average; B4's p orbital along the axis of Vzz holds 0.94 electrons, and the two across it 0.74 each on average. These counts move charge from anions to cations, so they compare only between sites with like neighbours, and to about 0.03 electron. In our tests such counts followed large changes of a gradient, but not always those of about 10%."]}, "run_times": {"this_property": ["r²SCAN single point with electric field gradients (50 atoms, 81 k-points): 7 s on 16 vCPUs (AMD EPYC).", "r²SCAN single point (50 atoms, 81 k-points): 15 s on 16 vCPUs (AMD EPYC).", "Together these used 5.9 vCPU-minutes."]}}